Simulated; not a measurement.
{"formula": "Ce2Ti2O7", "space_group": "Fd-3m", "property": "magnetic ground state among collinear orders", "method": {"name": "r²SCAN+U (U = 1 eV on Ce and 1.4 eV on Ti)", "program": "dft", "known_error": "On oxides and halides of Ce and uranium we have tested it on only two measured magnets, which are too few to give its error."}, "notes": ["The moments are spins alone, and a site's is that within a sphere whose radius is about 0.4 of its atom's shortest bond.", "In our tests on UO₂, CeO₂ and CeF₃, the gap in r²SCAN+U was about 1 to 3 eV too narrow (against the measured gaps in Chen and Kaltsoyannis, J. Phys. Chem. C 126, 11426, 2022; Lukens et al., Chemical Science, 2023; and Itoh et al., Journal of Luminescence, 2009)."], "caution": "Some of these results are doubtful; see the notes after them.", "structure": {"origin_choice": 2, "cell": {"a": 10.371}, "sites": [["Ce", "16c", 0, 0, 0], ["Ti", "16d", 0.5, 0.5, 0.5], ["O", "8a", 0.125, 0.125, 0.125], ["O", "48f", 0.4263, 0.125, 0.125]], "relaxed_in": "r²SCAN+U (U = 1 eV on Ce and 1.4 eV on Ti)", "starting_structure": "a calculated one from the Materials Project"}, "values": {"magnetic_order": "ferromagnetic", "kind_of_order_is_decided_in_this_method": false, "net_moment_μB_per_formula_unit": 2.0, "magnetisation_T": 0.17, "site_moments_μB": {"Ce": 0.91}, "list_of_orders": [{"order": "parallel spins", "energy_meV_per_magnetic_atom": 0}, {"order": "spins opposed in 1/3 of the Ce–Ce pairs at 3.67 Å and 2/3 at 6.35 Å", "energy_meV_per_magnetic_atom": 0.3}, {"order": "spins opposed in half of the Ce–Ce pairs at 3.67 Å and half at 6.35 Å", "energy_meV_per_magnetic_atom": 0.5}, {"order": "spins opposed in 2/3 of the Ce–Ce pairs at 3.67 Å and 2/3 at 6.35 Å", "energy_meV_per_magnetic_atom": 0.7}]}, "ground_state": {"method": "r²SCAN+U", "program": "dft", "energy_above_hull_meV_per_atom": 14}, "notes_on_the_results": {"notes": ["By their coarse meshes of k-points, the list's energies can be several meV off.", "The lowest orders that were compared lie within 1 meV per magnetic atom of each other, so in this method the crystal would order only below about 10 K, if at all, unless other pairs of spins couple more strongly.", "The crystal lies 14 meV per atom above another structure of this formula, one built by analogy with a form of La₂Ti₂O₇, in space group Cmc2_1.", "The magnetic order is undecided, since the lowest states are too close to rank with confidence. One of them has a net moment of 1.0 μB per formula unit, and the values are for another.", "This is the lowest state found from six collinear starts. The list's distances and energies, per Ce, are from rougher runs with fewer k-points, on the structure relaxed from parallel spins. With the two compared states relaxed and with the full k-points, the best other state (spins opposed in half of the pairs at 3.67 Å and half at 6.35 Å) lies 0.3 meV per Ce higher. In the rougher runs, an opposed order at +0.3 meV per Ce has a gap in r²SCAN+U that is 0.06 eV wider than parallel spins'. The list leaves out further states, from +0.7 up.", "The electrons with a U may settle in several states, and this is the lowest that a search found in this cell. The orbitals with a U have less symmetry than the starting structure, and the atoms were free to follow. The moment on Ce is the spin alone, without the orbital moment, which opposes the spin and is usually larger. A run that starts from free atoms' orbitals, with high parallel spins, ends instead in a metal. That lies 73 meV per atom above the lowest state that a search of the orbitals finds, with both on a starting guess that a learned potential had relaxed and DFT hadn't."]}}